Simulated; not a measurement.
{"formula": "Ca5Ga2As6", "space_group": "Pbam", "property": "elastic stiffness", "method": {"name": "r²SCAN, from the stresses under strains of about 1% with the atoms relaxed, at 0 K", "program": "dft", "known_error": "In our tests of r²SCAN on semiconductors and insulators without moments, the bulk modulus was typically 6% from the measured one (167 crystals), and the shear modulus 4%, mostly too high (57)."}, "notes": ["The constants are the independent ones, in Voigt's notation, with x along a and y in the plane of a and b.", "The first three moduli are a polycrystal's, as Hill's means of Reuss's and Voigt's bounds, and they give the sound speeds and the Debye temperature. The hydrostatic bulk modulus is a single crystal's, in the limit of zero pressure. The minimum conductivity is Cahill's estimate of what vibrations alone would carry in the same solid fully disordered, at high temperature, and isn't the crystal's.", "An elastically stable crystal can still have unstable vibrations."], "caution": "The crystal's structure or ground state is in some doubt; see the notes after the results.", "structure": {"cell": {"a": 11.38, "b": 13.171, "c": 4.144}, "sites": [["Ca", "2a", 0, 0, 0], ["Ca", "4g", 0.0888, 0.2518, 0], ["Ca", "4g", 0.175, 0.5145, 0], ["Ga", "4h", 0.1723, 0.7121, 0.5], ["As", "4g", 0.1613, 0.8185, 0], ["As", "4h", 0.019, 0.407, 0.5], ["As", "4h", 0.1561, 0.0976, 0.5]], "relaxed_in": "r²SCAN", "starting_structure": "a measured one from the Crystallography Open Database"}, "values": {"bulk_modulus_GPa": 54.4, "shear_modulus_GPa": 37.4, "young_modulus_GPa": 91.3, "poisson_ratio": 0.22, "elastically_stable": true, "elastic_constants_GPa": {"C11": 113, "C12": 22.8, "C13": 24.0, "C22": 102, "C23": 31.1, "C33": 120, "C44": 35.2, "C55": 30.5, "C66": 37.7}, "density_g_per_cm3": 4.22, "hydrostatic_bulk_modulus_GPa": 54.2, "bulk_modulus_bounds_GPa": [54.2, 54.5], "shear_modulus_bounds_GPa": [37.0, 37.8], "universal_anisotropy_index": 0.11, "bulk_over_shear_modulus": 1.45, "young_moduli_along_x_y_z_GPa": [105, 91.0, 108], "linear_compressibilities_along_x_y_z_per_TPa": [6.34, 6.8, 5.3], "longitudinal_sound_speed_km_per_s": 4.97, "transverse_sound_speed_km_per_s": 2.98, "mean_sound_speed_km_per_s": 3.29, "debye_temperature_K": 341, "minimum_lattice_thermal_conductivity_W_per_m_K": 0.73}, "measured": ["Measured: density 4.11 g/cm³ (orthorhombic, directly measured)."], "ground_state": {"method": "r²SCAN", "program": "dft", "energy_above_hull_meV_per_atom": 0, "magnetic_order": "none"}, "notes_on_the_results": {"notes": ["The remaining notes are on the crystal's structure and ground state.", "In r²SCAN, a gap as narrow as this crystal's is often half the real one, or less."]}, "run_times": {"this_property": ["r²SCAN relaxation in a fixed cell for the elastic constants, 6 runs (26 atoms, 480 k-points): from 10 min to 15 min (both of those: 6 steps) on 16 vCPUs (AMD EPYC), summing to 75 min."]}}